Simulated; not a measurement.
{"formula": "AgTaF6", "space_group": "C2/m", "property": "refractive index and optical absorption", "method": {"name": "r²SCAN by independent particles, moved to HSE06's gap, without excitons, local fields, phonons or spin–orbit coupling", "program": "dft", "known_error": "In our tests on 54 crystals with direct gaps over 1.2 eV, it missed the refractive index measured below the gap by 3% on average, while Abbe numbers were about a quarter too high, and absorption near the edge was often only half the measured."}, "notes": ["The onsets rest on HSE06's gap, which is too narrow in such halides, and leave out excitons, which lower a real edge and so take back part of that error. In our tests on five, that gap lay from 1.5 eV under the measured edge of absorption to 0.3 above it.", "Coordinates of k are in the reciprocal axes of the conventional cell.", "The remaining notes are on the crystal's structure and ground state.", "r²SCAN puts Cu's and Ag's filled d levels too high, so such a compound's gap is typically 1 to 2 eV too narrow, and can close.", "With spin–orbit coupling a gap in r²SCAN is usually too narrow, so it needn't be nearer the real one than the gap without."], "caution": "Some of these results are doubtful; see the notes after them.", "structure": {"cell": {"a": 8.174, "b": 6.468, "c": 5.407, "beta": 114.67}, "sites": [["Ag", "2a", 0, 0, 0], ["Ta", "2d", 0, 0.5, 0.5], ["F", "4i", 0.2584, 0, 0.4676], ["F", "8j", 0.0656, 0.2925, 0.7753]], "relaxed_in": "r²SCAN", "starting_structure": "a calculated one from the Alexandria database"}, "values": {"refractive_index_at_long_wavelengths": 1.53, "electronic_permittivity": 2.35, "refractive_index_at_589_nm": 1.55, "refractive_index_at_589_nm_by_polarisation": {"at 31° from a": 1.53, "along b": 1.55, "at 55° from c": 1.55}, "birefringence_at_long_wavelengths": 0.018, "birefringence_at_589_nm": 0.019, "abbe_number": 53, "onset_of_direct_absorption_at_1_per_μm_eV": 5.57, "onset_above_band_gap_eV": 0.11, "onset_of_direct_absorption_at_10_per_μm_eV": 5.68, "direct_absorption_at_589_nm_per_μm": 0, "efficiency_of_an_ideal_solar_cell_0.5_μm_thick_by_direct_absorption_percent": 0.0}, "ground_state": {"method": "r²SCAN", "program": "dft", "energy_above_hull_meV_per_atom": 10, "magnetic_order": "none"}, "notes_on_the_results": {"notes": ["Every transition is moved up by 1.55 eV, which makes the least direct gap 5.56 eV, as in HSE06. The band gap in HSE06 is 5.46 eV, and without phonons nothing is absorbed between the two.", "The transition across r²SCAN's least direct gap, at the zone-boundary point k = (1, 0, −0.5), is weak: its Kane energy 2|p|²/m is 0.15 eV, as a mean over polarisations. No transition at that point up to 3.0 eV higher has a mean Kane energy of 1 eV.", "Some polarisation reaches 1 per μm at 5.56 eV, and at 5.68 eV all of them do, a spread of 0.12 eV. The first polarisation lies along b and the last nearly perpendicular to the bc plane, 90° apart.", "Up to 13 eV, the mean ε₂, smoothed by 0.1 eV, has peaks of 1.1 at 5.8 eV, 1.2 at 6.4 eV and 7.3 at 9.4 eV.", "Spin–orbit coupling, which is left out, narrows the least direct gap by 0.20 eV, and may move the onsets by as much.", "The remaining notes are on the crystal's structure and ground state.", "The crystal lies 10 meV per atom above another structure of this formula, a measured one (COD 1509333) in space group P4_2/mcm."]}, "run_times": {"this_property": ["HSE06 single point with band energies (8 atoms, 36 k-points, bands at 8 k-points): 9 s on 16 vCPUs (AMD EPYC).", "r²SCAN single point with independent-particle optics (8 atoms, 120 k-points, 60-point k-mesh for the optics, 70 bands, k·p interpolation between the k-points): 26 s on 4 vCPUs (AMD EPYC).", "r²SCAN single point with independent-particle optics (8 atoms, 120 k-points, 1 k-point for the optics, 21 empty bands): 11 s on 4 vCPUs (AMD EPYC).", "Together these used 4.9 vCPU-minutes."]}}